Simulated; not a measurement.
{"formula": "FeS2", "space_group": "Pbca", "property": "the electronic and static permittivities, Born charges and optical vibrations at Γ", "method": {"name": "the dielectric response, starting from the crystal as relaxed in PBE+U (U = 3.5 eV on Fe)", "program": "our DFT code", "run_in": "PBE+U", "as_run": ["Our DFT code calculated the response to a field and the vibrations at Γ by perturbation theory in PBE+U, for the relaxed crystal, in its magnetic order."], "by_quantity": ["birefringence: PBE+U, of the electrons alone, at long wavelengths; in size", "refractive index: PBE+U, of the electrons alone, at long wavelengths"], "in_general": "Perturbation theory gives the electronic permittivity and, except in most magnets, the Born charges. Where it can't take the ground state's functional, another stands in. Harmonic vibrations give the ions' part. Against measurements, r²SCAN's electronic permittivity was typically 5% off (HSE06's 2%), at worst 31% high or 66% low, and the top frequency 3%. Across 120 crystals, r²SCAN's static permittivity was typically 4% off below 20, and 21% above. Our DFT code gives the electrons' response and force constants. A repeat uses VASP. Our own scripts take slopes where runs give only forces or Berry phases, impose symmetry and sum rules, find the modes, and apply Gonze and Lee's formulas.", "caveats": ["In our tests r²SCAN's ε∞ was 7% above measurement in GaAs, but 29% in Cu₂O, whose band edge has d states."]}, "notes": ["Our DFT code calculated the response to a field and the vibrations at Γ by perturbation theory in PBE+U, for the relaxed crystal, in its magnetic order."], "caution": "Some of these results are doubtful; see the notes after them.", "values": {"electronic_permittivity": 9.1, "static_permittivity": 13.0, "refractive_index": 3.016, "birefringence": 0.122, "lowest_optical_vibration_at_Γ_in_cm⁻¹": 102, "highest_vibration_at_Γ_without_the_longitudinal_shift_in_cm⁻¹": 469, "highest_vibration_at_Γ_with_the_longitudinal_shift_in_cm⁻¹": 469}, "structure": {"cell": {"a": 5.928, "b": 6.009, "c": 6.014}, "sites": [["Fe", "4a", 0, 0, 0], ["S", "8c", 0.0988, 0.1032, 0.3984]], "relaxed_in": "PBE+U (U = 3.5 eV on Fe)", "starting_structure": "a measured one from the Crystallography Open Database"}, "notes_on_the_results": {"notes": ["Electronic permittivity ε∞, with the ions held: 9.52 along a, 8.78 along b and 8.99 along c, with a mean of 9.10. Well below the gap and above the vibrations, the mean gives a refractive index of 3.016, and the birefringence is 0.122. In PBE+U, whose gaps are usually too narrow, the least direct gap is only 0.59 eV, so the index and the figures that follow from it may be too large. In our tests r²SCAN's ε∞ was 7% above measurement in GaAs, but 29% in Cu₂O, whose band edge has d states.", "Born charges in e, as means over directions: Fe +2.19 (principal values +1.90, +2.10 and +2.58), S −1.09 (principal values −1.59, −1.31 and −0.39).", "Static permittivity, with the ions free and the cell held: 14.6 along a, 11.7 along b and 12.5 along c, with a mean of 13.0. Of the 3.86 that the ions add to the mean, 1.41 comes from the vibration at 201 cm⁻¹ (kinetic energy 54% Fe and 46% S), 0.64 from that at 208 cm⁻¹ (65% S and 35% Fe) and 0.52 from that at 203 cm⁻¹ (53% Fe and 47% S). The polar vibrations' mean frequency, weighted by what each adds and taken over inverse squares, is 207 cm⁻¹. That leaves out those under 150 cm⁻¹, which together add only 0.10.", "Optical vibrations at Γ, without the longitudinal shift, run from 102 to 469 cm⁻¹, and number 33. The lowest one's kinetic energy is 73% Fe and 27% S, and the highest one's 100% S. With the field that a long polar wave brings, the polar vibrations reach 262 cm⁻¹ at most, so the highest frequency is still the 469 of one that isn't polar."], "on_the_method": {"caveats": ["In PBE+U, whose gaps are usually too narrow, the least direct gap is only 0.59 eV, so the index and the figures that follow from it may be too large."]}}, "run_times": {"this_calculation": ["Our DFT code, PBE+U DFPT Γ-point phonons, permittivity and Born charges with their ground state (12 atoms, 200 k-points, 800-point k-mesh for the field's response in a reduced basis, spin-polarised): 18 min on 16 vCPUs (AMD EPYC)."]}}